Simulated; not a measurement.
{"fragment": "Ru(EtCp)", "formula": "RuC7H9", "abbreviations": {"EtCp": "ethylcyclopentadienyl, C7H9"}, "face": "RuAl(100)", "about": "Part of a network of reactions for the thermal atomic layer deposition of RuAl on itself. The slab was cut from the crystal at rev-vdW-DF2's lattice (a = 2.993 Å), and is 8.8 Å thick, with its lowest 57% of atoms held and Al outermost. In rev-vdW-DF2 it had the lowest surface energy of 8 endings of 5 low-index faces that aren't polar, each in its smallest cell, at chemical potentials midway between those of the film's equilibria with its two neighbouring solids. In rev-vdW-DF2's tests of this slab with Cl, CO and an adatom, a finer k-mesh than the energies' moved an energy of adsorption by up to 0.02 eV (0.9%), a wider cell (where the site was the same) by 0.02 eV (0.9%), and more held layers by 0.02 eV (1.2%), where the percentages are of those energies' mean size.", "method": "Plane-wave PAW DFT. rev-vdW-DF2 made the structures and vibrations, from starts that learned potentials proposed, and r²SCAN+rVV10, optB88-vdW and RPBE are single points on those structures. optB88-vdW is close kin to rev-vdW-DF2, so their agreement shows little, and RPBE has no dispersion, so it binds large fragments too weakly. A star marks what is adsorbed. Each fragment is alone in its cell on a clean face, where a film that grows is crowded and rough. Energies are electronic, with no zero-point energy unless they say so. The slab is Al48Ru36, with its lowest 48 atoms held, in a cell of 1.07 nm² by 27.5 Å, with a dipole correction. Its k-mesh is 2×2 shifted for structures and 3×3 for energies, which are extrapolated from a Gaussian smearing of 0.2 eV. Each energy had a search for lower electronic states. rev-vdW-DF2's also tested for a magnet, and the other methods have spin only where it found one. Free molecules and solids were relaxed in rev-vdW-DF2 too, in cells and meshes of their own, and each method has one cutoff for them and the slab. Atoms count as bonded within 1.22 times the sum of their covalent radii plus 0.1 Å, and hollows of different stacking aren't told apart. Wavenumbers are with the slab held still, so by the reduced mass the stretch of a bond to one of its atoms is too low, by up to about half where that atom is much the lighter.", "search": "The learned potential PET-MAD relaxed 112 starts, which were made by docking it at random sites. It then tried 96 changes to the lowest. Another learned potential relaxed 144 more starts. DFT relaxed 4 of the proposed structures.", "known_errors": ["Against 9 binding energies of H, O and small molecules on Ru, Rh and Ir, derived from measurements, the mean absolute error was 0.33 eV (29% of the mean size) in rev-vdW-DF2, 0.49 (43%) in r²SCAN+rVV10, 0.33 (29%) in optB88-vdW and 0.29 (25%) in RPBE. In rev-vdW-DF2, all of them were too strong. RPBE's error is mostly that of NH₃ and two alkanes, which it binds too weakly or not at all. In rev-vdW-DF2, 7 differences between them of over 0.2 eV (0.61 on average) were 25% off, and 100% had the right sign. So rev-vdW-DF2 missed our pass mark (0.2 eV and 25%, with differences under 50% off and 85% right in sign). Trends between faces are barely tested. No measured case had a halogen, a precursor or a large ligand, or was on Mo or a compound.", "In all 26 whole reactions that were checked against tabulated enthalpies (of metal halides, carbonyls and RuO₄), all four methods put the way from the gaseous precursor to the film too far uphill, by a mean 1.6 to 1.9 eV a molecule (47% to 57% of the mean size). Their spread doesn't show this error, and how it's shared among the steps is unknown.", "A random 75 early fragments were searched again, about three times as hard and from another seed. In rev-vdW-DF2 that found a state over 0.1 eV lower (3% of a mean formation energy) in 6 of them, by at most 0.8 eV. The larger ones among them had had about 50 to 65 starts on PET-MAD, where later ones have 112."], "formation_energy_eV": {"reaction": "Ru(solid) + 7 CH4(g) → Ru(EtCp)* + 9.5 H2(g)", "rev-vdW-DF2": 5.76, "r²SCAN+rVV10": 6.75, "optB88-vdW": 5.64, "RPBE": 7.26, "range": "1.62 eV, 26% of their mean size (1.11 eV without RPBE)", "signs": "agree"}, "in_rev-vdW-DF2": {"bonded": "Ru to 4 Al and 1 Ru", "bonds_to_the_slab_Å": {"Ru1–Al(s)": [2.5, 2.5, 2.51, 2.52], "Ru1–Ru(s)": [2.94]}, "own_bonds_Å": {"C2–C6": 1.53, "Ru1–C9": 2.25, "C6–C9": 1.5, "Ru1–C10": 2.24, "C9–C10": 1.44, "Ru1–C12": 2.25, "C10–C12": 1.44, "Ru1–C14": 2.27, "C12–C14": 1.43, "Ru1–C16": 2.24, "C9–C16": 1.44, "C14–C16": 1.43}, "bader_charge_e": -1.84, "bader_charges_e": {"Ru1": -1.52, "C2": 0.02, "C6": 0.07, "C9": -0.08, "C10": -0.11, "C12": -0.1, "C14": -0.1, "C16": -0.11}, "work_function_eV": {"clean": 3.36, "with_it": 3.46}, "d_band_centre_of_the_bonded_atoms_when_clean_eV": -1.24, "largest_move_of_a_slab_atom_Å": 0.15, "wavenumbers_cm-1": "38 43 49 98 117 142 146 177 221 255 321 337 355 421 556 560 611 756 773 778 797 816 859 877 965 1002 1026 1034 1041 1056 1183 1211 1242 1290 1333 1350 1357 1376 1416 1437 1445 1452 2895 2911 2917 2980 3003 3117 3127 3135 3145", "poses_and_their_eV_above_it_on_the_structures_mesh": [["Ru to 4 Al and 1 Ru", 0.0], ["Ru to 4 Al and 1 Ru", 0.03]], "structure_Å": "Ru1 0.00 0.00 1.57; C2 3.50 -0.63 3.59; H3 3.54 0.16 4.36; H4 3.56 -0.14 2.60; H5 4.39 -1.27 3.71; C6 2.22 -1.46 3.70; H7 2.25 -2.30 2.99; H8 2.18 -1.92 4.71; C9 0.95 -0.68 3.50; C10 0.78 0.75 3.53; H11 1.57 1.48 3.64; C12 -0.62 1.04 3.47; H13 -1.07 2.03 3.52; C14 -1.33 -0.20 3.39; H15 -2.41 -0.32 3.38; C16 -0.37 -1.26 3.39; H17 -0.59 -2.32 3.39; Ru(s) -0.01 0.01 -1.37; Al(s) -0.41 2.03 0.14; Al(s) -2.02 -0.39 0.13; Al(s) 0.40 -2.01 0.13; Al(s) 2.01 0.41 0.13"}, "run_times": ["a search for a fragment's poses with the learned potential PET-MAD (101 atoms): 737 s on 16 vCPUs (AMD EPYC).", "relaxations with a learned potential, and not DFT (101 atoms): 25 s on one shared H100.", "rev-vdW-DF2 relaxation of a slab, 5 runs (84 to 101 atoms): 28 to 1,041 s each on 16 vCPUs (AMD EPYC, Intel Xeon).", "rev-vdW-DF2 single point on a slab, with a search for lower electronic states, 3 runs (84 to 101 atoms): 16 to 363 s each on 16 vCPUs (AMD EPYC).", "r²SCAN+rVV10 single point on a slab, with a search for lower electronic states, 2 runs (84 to 101 atoms): 105 to 214 s each on 16 vCPUs (AMD EPYC).", "optB88-vdW single point on a slab, with a search for lower electronic states, 2 runs (84 to 101 atoms): 30 to 72 s each on 16 vCPUs (AMD EPYC).", "RPBE single point on a slab, with a search for lower electronic states, 2 runs (84 to 101 atoms): 25 to 59 s each on 16 vCPUs (AMD EPYC).", "rev-vdW-DF2 force constants of an adsorbate by finite differences in the DFT code, 3 runs (101 atoms): 561 to 614 s each on 16 vCPUs (AMD EPYC)."]}